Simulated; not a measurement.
{"series": "A free film of polar orthorhombic (Pca2₁) Hf0.5Zr0.5O2 with (010) faces, at its crystal's own lattice, with 2 × (H2O taken up) on each face of the cell", "what_changes": "the thickness", "about": "These values are gathered from the members' own records, and the series may have further members that aren't given here. A pair of members is compared in the methods that have both. The methods disagree on it if two put it in opposite orders, each by more than any stated margin, and it's otherwise too close to tell if one is within that margin. Signs are counted likewise. A percentage is null where the mean size is within the margin. Agreement between methods doesn't show that they're right.", "quantities": [{"quantity": "the mean surface energy of its two faces, against free H2O at 0 K, in J/m²", "methods_and_checks": ["Single points, in VASP unless another code is named, on r²SCAN+rVV10 structures that the learned potential PET-MAD searched, at 0 K with static nuclei. One-shot HSE06 is HSE06's energy and levels on r²SCAN+rVV10's orbitals, without self-consistency. r²SCAN+rVV10's adsorption energies of water, with no vibrations, against 10 heats measured on oxides' powders: 39% off on average (our mark is 25%), and 10 are too large in size; the changes between them are 59% off (mark 50%), and 26 of 33 go the right way. This missed our marks. r²SCAN+rVV10's adsorption energies of water and ammonia, with no vibrations, against 6 from thermal desorption off single faces of TiO2 and MgO: 24% off on average (our mark is 25%), and 5 are too large in size; the changes between them are 40% off (mark 50%), and 6 of 6 go the right way. This met our marks. r²SCAN+rVV10's surface energies with water, against 7 measured on powders: 62% off on average (our mark is 25%), and 0 are too large in size; the changes between them are 92% off (mark 50%), and 13 of 17 go the right way. This missed our marks. A search with twice the effort, from another seed, found a lower form, by over 0.02 J/m², in 3 of 34 films with an ending or moved ions that keep their phase. The largest gain was 0.09 J/m², or 8% of their mean surface energy. The records give the forms so found, but a film with no such start may have missed as much."], "members": [{"member": "2 layers", "note": "A film that we count as having left this phase is 0.11 J/m² lower in r²SCAN+rVV10. Any faces with which it leaves its phase are passed over, so its faces needn't be those that it has at other thicknesses. The bare film that its change counts from is only metastable, 0.45 J/m² over one that has left the phase, in r²SCAN+rVV10. It's so thin that its middle lacks one of the crystal's sorts of anion, so our marks don't show whether it keeps the crystal's polarisation, and no shift is given.", "r²SCAN+rVV10": -0.094, "r²SCAN": -0.129, "PBEsol": -0.145, "LDA": -0.43, "one-shot HSE06": -0.021, "HSE06": -0.026}, {"member": "4 layers", "note": "The bare film that its change counts from is only metastable, 0.34 J/m² over one that has left the phase, in r²SCAN+rVV10.", "r²SCAN+rVV10": -0.136, "r²SCAN": -0.176, "PBEsol": -0.189, "LDA": -0.477, "one-shot HSE06": -0.064, "HSE06": -0.068}, {"member": "6 layers", "note": "The bare film that its change counts from is only metastable, 0.40 J/m² over one that has left the phase, in r²SCAN+rVV10.", "r²SCAN+rVV10": -0.132, "r²SCAN": -0.173, "PBEsol": -0.187, "LDA": -0.476, "one-shot HSE06": -0.06, "HSE06": -0.064}, {"member": "8 layers", "note": "The bare film that its change counts from is only metastable, 0.12 J/m² over one that has left the phase, in r²SCAN+rVV10.", "r²SCAN+rVV10": -0.133, "r²SCAN": -0.174, "PBEsol": -0.187, "LDA": -0.476, "one-shot HSE06": -0.06, "HSE06": -0.065}], "agreement": {"margin": 0.02, "all methods": {"on_each_member's_sign": {"agree": 4, "disagree": 0}, "on_each_pair's_order": {"agree": 3, "disagree": 0, "too_close_to_tell": 3}}, "r²SCAN against r²SCAN+rVV10": {"on_each_member's_sign": {"agree": 4, "disagree": 0}, "on_each_pair's_order": {"agree": 3, "disagree": 0, "too_close_to_tell": 3}, "mean_difference": -0.0392, "mean_absolute_difference_as_percent_of_the_mean_size": 31.7, "mean_absolute_difference_in_changes_between_members_as_percent_of_their_mean_size": 15.0}, "PBEsol against r²SCAN+rVV10": {"on_each_member's_sign": {"agree": 4, "disagree": 0}, "on_each_pair's_order": {"agree": 3, "disagree": 0, "too_close_to_tell": 3}, "mean_difference": -0.0532, "mean_absolute_difference_as_percent_of_the_mean_size": 43.0, "mean_absolute_difference_in_changes_between_members_as_percent_of_their_mean_size": 10.2}, "LDA against r²SCAN+rVV10": {"on_each_member's_sign": {"agree": 4, "disagree": 0}, "on_each_pair's_order": {"agree": 3, "disagree": 0, "too_close_to_tell": 3}, "mean_difference": -0.341, "mean_absolute_difference_as_percent_of_the_mean_size": 275.6, "mean_absolute_difference_in_changes_between_members_as_percent_of_their_mean_size": 20.5}, "one-shot HSE06 against r²SCAN+rVV10": {"on_each_member's_sign": {"agree": 4, "disagree": 0}, "on_each_pair's_order": {"agree": 3, "disagree": 0, "too_close_to_tell": 3}, "mean_difference": 0.0725, "mean_absolute_difference_as_percent_of_the_mean_size": 58.6, "mean_absolute_difference_in_changes_between_members_as_percent_of_their_mean_size": 3.1}, "HSE06 against r²SCAN+rVV10": {"on_each_member's_sign": {"agree": 4, "disagree": 0}, "on_each_pair's_order": {"agree": 3, "disagree": 0, "too_close_to_tell": 3}, "mean_difference": 0.068, "mean_absolute_difference_as_percent_of_the_mean_size": 54.9, "mean_absolute_difference_in_changes_between_members_as_percent_of_their_mean_size": 0.0}}}, {"quantity": "the film's energy over the compound's usual crystal, against free H2O at 0 K, in meV per cation", "methods_and_checks": ["Single points, in VASP unless another code is named, on r²SCAN+rVV10 structures that the learned potential PET-MAD searched, at 0 K with static nuclei. One-shot HSE06 is HSE06's energy and levels on r²SCAN+rVV10's orbitals, without self-consistency. r²SCAN+rVV10's adsorption energies of water, with no vibrations, against 10 heats measured on oxides' powders: 39% off on average (our mark is 25%), and 10 are too large in size; the changes between them are 59% off (mark 50%), and 26 of 33 go the right way. This missed our marks. r²SCAN+rVV10's adsorption energies of water and ammonia, with no vibrations, against 6 from thermal desorption off single faces of TiO2 and MgO: 24% off on average (our mark is 25%), and 5 are too large in size; the changes between them are 40% off (mark 50%), and 6 of 6 go the right way. This met our marks. r²SCAN+rVV10's surface energies with water, against 7 measured on powders: 62% off on average (our mark is 25%), and 0 are too large in size; the changes between them are 92% off (mark 50%), and 13 of 17 go the right way. This missed our marks. A search with twice the effort, from another seed, found a lower form, by over 0.02 J/m², in 3 of 34 films with an ending or moved ions that keep their phase. The largest gain was 0.09 J/m², or 8% of their mean surface energy. The records give the forms so found, but a film with no such start may have missed as much."], "members": [{"member": "2 layers", "note": "A film that we count as having left this phase is 0.11 J/m² lower in r²SCAN+rVV10. Any faces with which it leaves its phase are passed over, so its faces needn't be those that it has at other thicknesses. The bare film that its change counts from is only metastable, 0.45 J/m² over one that has left the phase, in r²SCAN+rVV10. It's so thin that its middle lacks one of the crystal's sorts of anion, so our marks don't show whether it keeps the crystal's polarisation, and no shift is given.", "r²SCAN+rVV10": -39.5, "r²SCAN": -52.6, "PBEsol": -64.8, "LDA": -312.9, "one-shot HSE06": 48.4, "HSE06": 44.7}, {"member": "4 layers", "note": "The bare film that its change counts from is only metastable, 0.34 J/m² over one that has left the phase, in r²SCAN+rVV10.", "r²SCAN+rVV10": -17.8, "r²SCAN": -18.2, "PBEsol": -23.0, "LDA": -154.3, "one-shot HSE06": 39.6, "HSE06": 38.2}, {"member": "6 layers", "note": "The bare film that its change counts from is only metastable, 0.40 J/m² over one that has left the phase, in r²SCAN+rVV10.", "r²SCAN+rVV10": 2.1, "r²SCAN": 6.9, "PBEsol": 3.6, "LDA": -88.3, "one-shot HSE06": 49.6, "HSE06": 48.8}, {"member": "8 layers", "note": "The bare film that its change counts from is only metastable, 0.12 J/m² over one that has left the phase, in r²SCAN+rVV10.", "r²SCAN+rVV10": 11.2, "r²SCAN": 18.5, "PBEsol": 16.4, "LDA": -55.2, "one-shot HSE06": 53.6, "HSE06": 53.1}], "agreement": {"margin": 3.0, "all methods": {"on_each_member's_sign": {"agree": 0, "disagree": 4}, "on_each_pair's_order": {"agree": 4, "disagree": 1, "too_close_to_tell": 1}}, "r²SCAN against r²SCAN+rVV10": {"on_each_member's_sign": {"agree": 3, "disagree": 0, "too_close_to_tell": 1}, "on_each_pair's_order": {"agree": 6, "disagree": 0}, "mean_difference": -0.35, "mean_absolute_difference_as_percent_of_the_mean_size": 36.3, "mean_absolute_difference_in_changes_between_members_as_percent_of_their_mean_size": 38.6}, "PBEsol against r²SCAN+rVV10": {"on_each_member's_sign": {"agree": 3, "disagree": 0, "too_close_to_tell": 1}, "on_each_pair's_order": {"agree": 6, "disagree": 0}, "mean_difference": -5.95, "mean_absolute_difference_as_percent_of_the_mean_size": 52.7, "mean_absolute_difference_in_changes_between_members_as_percent_of_their_mean_size": 57.1}, "LDA against r²SCAN+rVV10": {"on_each_member's_sign": {"agree": 2, "disagree": 1, "too_close_to_tell": 1}, "on_each_pair's_order": {"agree": 6, "disagree": 0}, "mean_difference": -142.0, "mean_absolute_difference_as_percent_of_the_mean_size": 802.7, "mean_absolute_difference_in_changes_between_members_as_percent_of_their_mean_size": 387.8}, "one-shot HSE06 against r²SCAN+rVV10": {"on_each_member's_sign": {"agree": 1, "disagree": 2, "too_close_to_tell": 1}, "on_each_pair's_order": {"agree": 4, "disagree": 1, "too_close_to_tell": 1}, "mean_difference": 58.8, "mean_absolute_difference_as_percent_of_the_mean_size": 333.1, "mean_absolute_difference_in_changes_between_members_as_percent_of_their_mean_size": 85.1}, "HSE06 against r²SCAN+rVV10": {"on_each_member's_sign": {"agree": 1, "disagree": 2, "too_close_to_tell": 1}, "on_each_pair's_order": {"agree": 5, "disagree": 1}, "mean_difference": 57.2, "mean_absolute_difference_as_percent_of_the_mean_size": 324.1, "mean_absolute_difference_in_changes_between_members_as_percent_of_their_mean_size": 79.2}}}, {"quantity": "the film's gap, in eV", "methods_and_checks": ["Single points, in VASP unless another code is named, on r²SCAN+rVV10 structures that the learned potential PET-MAD searched, at 0 K with static nuclei. One-shot HSE06 is HSE06's energy and levels on r²SCAN+rVV10's orbitals, without self-consistency. The crystals' ionisation energies in HSE06, one-shot or self-consistent, against 9 from photoemission on oxides and GaN: 7% off on average (our mark is 10%), and 3 are too large in size; the changes between them are 71% off (mark 50%), and 24 of 27 go the right way. This missed our marks. A search with twice the effort, from another seed, found a lower form, by over 0.02 J/m², in 3 of 34 films with an ending or moved ions that keep their phase. The largest gain was 0.09 J/m², or 8% of their mean surface energy. The records give the forms so found, but a film with no such start may have missed as much. With hydrogen on the faces, the levels depend on which of several nearly tied arrangements is lowest. In 33 of our first 94 watered films with several forms, those within 0.1 eV of each other differed by over 0.5 eV in the vacuum's step, and by up to 1.9 eV, or 30% of an ionisation energy. One-shot gaps are wider than self-consistent ones by 10% in TiO2, 32% in CeO2, and within 5% of them in our other compounds that had both."], "members": [{"member": "2 layers", "note": "A film that we count as having left this phase is 0.11 J/m² lower in r²SCAN+rVV10. Any faces with which it leaves its phase are passed over, so its faces needn't be those that it has at other thicknesses. The bare film that its change counts from is only metastable, 0.45 J/m² over one that has left the phase, in r²SCAN+rVV10. It's so thin that its middle lacks one of the crystal's sorts of anion, so our marks don't show whether it keeps the crystal's polarisation, and no shift is given.", "r²SCAN+rVV10": 5.09, "one-shot HSE06": 6.45, "HSE06": 6.32}, {"member": "4 layers", "note": "The bare film that its change counts from is only metastable, 0.34 J/m² over one that has left the phase, in r²SCAN+rVV10.", "r²SCAN+rVV10": 4.6, "one-shot HSE06": 5.93, "HSE06": 5.79}, {"member": "6 layers", "note": "The bare film that its change counts from is only metastable, 0.40 J/m² over one that has left the phase, in r²SCAN+rVV10.", "r²SCAN+rVV10": 4.58, "one-shot HSE06": 5.87, "HSE06": 5.77}, {"member": "8 layers", "note": "The bare film that its change counts from is only metastable, 0.12 J/m² over one that has left the phase, in r²SCAN+rVV10.", "r²SCAN+rVV10": 4.59, "one-shot HSE06": 5.82, "HSE06": 5.73}], "agreement": {"margin": 0.05, "all methods": {"on_each_member's_sign": {"agree": 4, "disagree": 0}, "on_each_pair's_order": {"agree": 3, "disagree": 0, "too_close_to_tell": 3}}, "one-shot HSE06 against r²SCAN+rVV10": {"on_each_member's_sign": {"agree": 4, "disagree": 0}, "on_each_pair's_order": {"agree": 3, "disagree": 0, "too_close_to_tell": 3}, "mean_difference": 1.3, "mean_absolute_difference_as_percent_of_the_mean_size": 27.6, "mean_absolute_difference_in_changes_between_members_as_percent_of_their_mean_size": 27.9}, "HSE06 against r²SCAN+rVV10": {"on_each_member's_sign": {"agree": 4, "disagree": 0}, "on_each_pair's_order": {"agree": 3, "disagree": 0, "too_close_to_tell": 3}, "mean_difference": 1.19, "mean_absolute_difference_as_percent_of_the_mean_size": 25.2, "mean_absolute_difference_in_changes_between_members_as_percent_of_their_mean_size": 17.5}}}, {"quantity": "the crystal's ionisation energy through the film's faces, as their mean, in eV", "methods_and_checks": ["Single points, in VASP unless another code is named, on r²SCAN+rVV10 structures that the learned potential PET-MAD searched, at 0 K with static nuclei. One-shot HSE06 is HSE06's energy and levels on r²SCAN+rVV10's orbitals, without self-consistency. The crystals' ionisation energies in HSE06, one-shot or self-consistent, against 9 from photoemission on oxides and GaN: 7% off on average (our mark is 10%), and 3 are too large in size; the changes between them are 71% off (mark 50%), and 24 of 27 go the right way. This missed our marks. A search with twice the effort, from another seed, found a lower form, by over 0.02 J/m², in 3 of 34 films with an ending or moved ions that keep their phase. The largest gain was 0.09 J/m², or 8% of their mean surface energy. The records give the forms so found, but a film with no such start may have missed as much. With hydrogen on the faces, the levels depend on which of several nearly tied arrangements is lowest. In 33 of our first 94 watered films with several forms, those within 0.1 eV of each other differed by over 0.5 eV in the vacuum's step, and by up to 1.9 eV, or 30% of an ionisation energy. One-shot gaps are wider than self-consistent ones by 10% in TiO2, 32% in CeO2, and within 5% of them in our other compounds that had both."], "members": [{"member": "2 layers", "note": "A film that we count as having left this phase is 0.11 J/m² lower in r²SCAN+rVV10. Any faces with which it leaves its phase are passed over, so its faces needn't be those that it has at other thicknesses. The bare film that its change counts from is only metastable, 0.45 J/m² over one that has left the phase, in r²SCAN+rVV10. It's so thin that its middle lacks one of the crystal's sorts of anion, so our marks don't show whether it keeps the crystal's polarisation, and no shift is given.", "r²SCAN+rVV10": 7.01, "one-shot HSE06": 7.76, "HSE06": 7.79}, {"member": "4 layers", "note": "The bare film that its change counts from is only metastable, 0.34 J/m² over one that has left the phase, in r²SCAN+rVV10.", "r²SCAN+rVV10": 7.22, "one-shot HSE06": 7.97, "HSE06": 8.01}, {"member": "6 layers", "note": "The bare film that its change counts from is only metastable, 0.40 J/m² over one that has left the phase, in r²SCAN+rVV10.", "r²SCAN+rVV10": 7.22, "one-shot HSE06": 7.97, "HSE06": 8.01}, {"member": "8 layers", "note": "The bare film that its change counts from is only metastable, 0.12 J/m² over one that has left the phase, in r²SCAN+rVV10.", "r²SCAN+rVV10": 7.2, "one-shot HSE06": 7.95, "HSE06": 7.99}], "agreement": {"margin": 0.05, "all methods": {"on_each_member's_sign": {"agree": 4, "disagree": 0}, "on_each_pair's_order": {"agree": 3, "disagree": 0, "too_close_to_tell": 3}}, "one-shot HSE06 against r²SCAN+rVV10": {"on_each_member's_sign": {"agree": 4, "disagree": 0}, "on_each_pair's_order": {"agree": 3, "disagree": 0, "too_close_to_tell": 3}, "mean_difference": 0.75, "mean_absolute_difference_as_percent_of_the_mean_size": 10.5, "mean_absolute_difference_in_changes_between_members_as_percent_of_their_mean_size": 0.0}, "HSE06 against r²SCAN+rVV10": {"on_each_member's_sign": {"agree": 4, "disagree": 0}, "on_each_pair's_order": {"agree": 3, "disagree": 0, "too_close_to_tell": 3}, "mean_difference": 0.788, "mean_absolute_difference_as_percent_of_the_mean_size": 11.0, "mean_absolute_difference_in_changes_between_members_as_percent_of_their_mean_size": 4.6}}}, {"quantity": "the energy of the change from the bare film, against free H2O at 0 K, in eV for each (H2O taken up)", "methods_and_checks": ["Single points, in VASP unless another code is named, on r²SCAN+rVV10 structures that the learned potential PET-MAD searched, at 0 K with static nuclei. One-shot HSE06 is HSE06's energy and levels on r²SCAN+rVV10's orbitals, without self-consistency. r²SCAN+rVV10's adsorption energies of water, with no vibrations, against 10 heats measured on oxides' powders: 39% off on average (our mark is 25%), and 10 are too large in size; the changes between them are 59% off (mark 50%), and 26 of 33 go the right way. This missed our marks. r²SCAN+rVV10's adsorption energies of water and ammonia, with no vibrations, against 6 from thermal desorption off single faces of TiO2 and MgO: 24% off on average (our mark is 25%), and 5 are too large in size; the changes between them are 40% off (mark 50%), and 6 of 6 go the right way. This met our marks. r²SCAN+rVV10's surface energies with water, against 7 measured on powders: 62% off on average (our mark is 25%), and 0 are too large in size; the changes between them are 92% off (mark 50%), and 13 of 17 go the right way. This missed our marks. A search with twice the effort, from another seed, found a lower form, by over 0.02 J/m², in 3 of 34 films with an ending or moved ions that keep their phase. The largest gain was 0.09 J/m², or 8% of their mean surface energy. The records give the forms so found, but a film with no such start may have missed as much."], "members": [{"member": "2 layers", "note": "A film that we count as having left this phase is 0.11 J/m² lower in r²SCAN+rVV10. Any faces with which it leaves its phase are passed over, so its faces needn't be those that it has at other thicknesses. The bare film that its change counts from is only metastable, 0.45 J/m² over one that has left the phase, in r²SCAN+rVV10. It's so thin that its middle lacks one of the crystal's sorts of anion, so our marks don't show whether it keeps the crystal's polarisation, and no shift is given.", "r²SCAN+rVV10": -1.788, "r²SCAN": -1.629, "PBEsol": -1.512, "LDA": -1.929, "one-shot HSE06": -1.422, "HSE06": -1.422}, {"member": "4 layers", "note": "The bare film that its change counts from is only metastable, 0.34 J/m² over one that has left the phase, in r²SCAN+rVV10.", "r²SCAN+rVV10": -1.922, "r²SCAN": -1.757, "PBEsol": -1.639, "LDA": -2.059, "one-shot HSE06": -1.557, "HSE06": -1.557}, {"member": "6 layers", "note": "The bare film that its change counts from is only metastable, 0.40 J/m² over one that has left the phase, in r²SCAN+rVV10.", "r²SCAN+rVV10": -1.935, "r²SCAN": -1.769, "PBEsol": -1.651, "LDA": -2.073, "one-shot HSE06": -1.569, "HSE06": -1.569}, {"member": "8 layers", "note": "The bare film that its change counts from is only metastable, 0.12 J/m² over one that has left the phase, in r²SCAN+rVV10.", "r²SCAN+rVV10": -1.935, "r²SCAN": -1.771, "PBEsol": -1.652, "LDA": -2.071, "one-shot HSE06": -1.569, "HSE06": -1.569}], "agreement": {"margin": 0.03, "all methods": {"on_each_member's_sign": {"agree": 4, "disagree": 0}, "on_each_pair's_order": {"agree": 3, "disagree": 0, "too_close_to_tell": 3}}, "r²SCAN against r²SCAN+rVV10": {"on_each_member's_sign": {"agree": 4, "disagree": 0}, "on_each_pair's_order": {"agree": 3, "disagree": 0, "too_close_to_tell": 3}, "mean_difference": 0.164, "mean_absolute_difference_as_percent_of_the_mean_size": 8.6, "mean_absolute_difference_in_changes_between_members_as_percent_of_their_mean_size": 4.8}, "PBEsol against r²SCAN+rVV10": {"on_each_member's_sign": {"agree": 4, "disagree": 0}, "on_each_pair's_order": {"agree": 3, "disagree": 0, "too_close_to_tell": 3}, "mean_difference": 0.282, "mean_absolute_difference_as_percent_of_the_mean_size": 14.9, "mean_absolute_difference_in_changes_between_members_as_percent_of_their_mean_size": 5.3}, "LDA against r²SCAN+rVV10": {"on_each_member's_sign": {"agree": 4, "disagree": 0}, "on_each_pair's_order": {"agree": 3, "disagree": 0, "too_close_to_tell": 3}, "mean_difference": -0.138, "mean_absolute_difference_as_percent_of_the_mean_size": 7.3, "mean_absolute_difference_in_changes_between_members_as_percent_of_their_mean_size": 3.5}, "one-shot HSE06 against r²SCAN+rVV10": {"on_each_member's_sign": {"agree": 4, "disagree": 0}, "on_each_pair's_order": {"agree": 3, "disagree": 0, "too_close_to_tell": 3}, "mean_difference": 0.366, "mean_absolute_difference_as_percent_of_the_mean_size": 19.3, "mean_absolute_difference_in_changes_between_members_as_percent_of_their_mean_size": 0.7}, "HSE06 against r²SCAN+rVV10": {"on_each_member's_sign": {"agree": 4, "disagree": 0}, "on_each_pair's_order": {"agree": 3, "disagree": 0, "too_close_to_tell": 3}, "mean_difference": 0.366, "mean_absolute_difference_as_percent_of_the_mean_size": 19.3, "mean_absolute_difference_in_changes_between_members_as_percent_of_their_mean_size": 0.7}}}, {"quantity": "the mean surface stress, in N/m", "methods_and_checks": ["Single points, in VASP unless another code is named, on r²SCAN+rVV10 structures that the learned potential PET-MAD searched, at 0 K with static nuclei. One-shot HSE06 is HSE06's energy and levels on r²SCAN+rVV10's orbitals, without self-consistency. It hasn't been checked against measurements. A search with twice the effort, from another seed, found a lower form, by over 0.02 J/m², in 3 of 34 films with an ending or moved ions that keep their phase. The largest gain was 0.09 J/m², or 8% of their mean surface energy. The records give the forms so found, but a film with no such start may have missed as much."], "members": [{"member": "2 layers", "note": "A film that we count as having left this phase is 0.11 J/m² lower in r²SCAN+rVV10. Any faces with which it leaves its phase are passed over, so its faces needn't be those that it has at other thicknesses. The bare film that its change counts from is only metastable, 0.45 J/m² over one that has left the phase, in r²SCAN+rVV10. It's so thin that its middle lacks one of the crystal's sorts of anion, so our marks don't show whether it keeps the crystal's polarisation, and no shift is given.", "r²SCAN+rVV10": -1.32}, {"member": "4 layers", "note": "The bare film that its change counts from is only metastable, 0.34 J/m² over one that has left the phase, in r²SCAN+rVV10.", "r²SCAN+rVV10": -1.41}, {"member": "6 layers", "note": "The bare film that its change counts from is only metastable, 0.40 J/m² over one that has left the phase, in r²SCAN+rVV10.", "r²SCAN+rVV10": -1.39}, {"member": "8 layers", "note": "The bare film that its change counts from is only metastable, 0.12 J/m² over one that has left the phase, in r²SCAN+rVV10.", "r²SCAN+rVV10": -1.35}]}, {"quantity": "the polar shift in the film's middle, as a percentage of the crystal's", "methods_and_checks": ["Single points, in VASP unless another code is named, on r²SCAN+rVV10 structures that the learned potential PET-MAD searched, at 0 K with static nuclei. One-shot HSE06 is HSE06's energy and levels on r²SCAN+rVV10's orbitals, without self-consistency. It hasn't been checked against measurements. A search with twice the effort, from another seed, found a lower form, by over 0.02 J/m², in 3 of 34 films with an ending or moved ions that keep their phase. The largest gain was 0.09 J/m², or 8% of their mean surface energy. The records give the forms so found, but a film with no such start may have missed as much. With hydrogen on the faces, the levels depend on which of several nearly tied arrangements is lowest. In 33 of our first 94 watered films with several forms, those within 0.1 eV of each other differed by over 0.5 eV in the vacuum's step, and by up to 1.9 eV, or 30% of an ionisation energy."], "members": [{"member": "2 layers", "note": "A film that we count as having left this phase is 0.11 J/m² lower in r²SCAN+rVV10. Any faces with which it leaves its phase are passed over, so its faces needn't be those that it has at other thicknesses. The bare film that its change counts from is only metastable, 0.45 J/m² over one that has left the phase, in r²SCAN+rVV10. It's so thin that its middle lacks one of the crystal's sorts of anion, so our marks don't show whether it keeps the crystal's polarisation, and no shift is given."}, {"member": "4 layers", "note": "The bare film that its change counts from is only metastable, 0.34 J/m² over one that has left the phase, in r²SCAN+rVV10.", "r²SCAN+rVV10": 106.0}, {"member": "6 layers", "note": "The bare film that its change counts from is only metastable, 0.40 J/m² over one that has left the phase, in r²SCAN+rVV10.", "r²SCAN+rVV10": 105.0}, {"member": "8 layers", "note": "The bare film that its change counts from is only metastable, 0.12 J/m² over one that has left the phase, in r²SCAN+rVV10.", "r²SCAN+rVV10": 102.0}]}]}